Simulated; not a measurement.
{"series": "A molecule parts over two of the surface's atoms (the etchant: HF; the proton's relay: none; the earlier steps: 2 × HF on one cation; the atoms to which its halves are drawn: a cation and O)", "what_changes": "the surface and its site", "about": "These values are gathered from the members' own records, and the series may have further members that aren't given here. A pair of members is compared in the methods that have both. The methods disagree on it if two put it in opposite orders, each by more than any stated margin, and it's otherwise too close to tell if one is within that margin. Signs are counted likewise. A percentage is null where the mean size is within the margin. Agreement between methods doesn't show that they're right.", "quantities": [{"quantity": "the reaction energy, in eV", "methods_and_checks": ["Plane-wave PAW DFT on slabs in VASP 6.6.1, with no zero-point terms. A learned potential proposed the structures, r²SCAN+rVV10 converged them, and any other method is a single point on those. This sort of step hasn't been checked against measurements. Where 17 saddles from the same search were set against experiments, mostly for small molecules on silicon and metals, r²SCAN+rVV10's energy from the gas was off by 0.38 eV on average (70% of their mean size), and too low in 16. These checks, and any counts of repeated searches, are from calculations in our DFT code, another code. The quickest 26 of 28 steps that were searched afresh in both codes had the same sort of outcome, though in one a search found only a part of the path. Their r²SCAN+rVV10 barriers and other energies differed by a mean 0.018 eV (under 2%), and by at most 0.05 eV but for two reaction energies (0.13 and 0.28 eV), whose searches probably found different products. The other 2 weren't compared. RPBE has no dispersion term, so can put a state that dispersion binds, as it does a large adsorbed molecule, far too high. The methods' agreement is therefore also counted without it."], "members": [{"member": "bare amorphous Al₂O₃; Al and O", "note": "Its own record lists a doubt. Its path starts after some of the surface's atoms have changed their bonds, whose barrier wasn't calculated. On its path the gas has already split at other atoms by intermediate 1, at -1.26 eV in r²SCAN+rVV10, and the way on to the named cation is uphill. It's at Al88, which its earlier steps chose, so other members may be at other sites of the glass. It's to the lowest product found, which is at another bond or site than the path. The lowest product also has O46–Al54 and Al80–F100 formed, and O46–Al80 and Al54–O90 parted, which its energy includes.", "r²SCAN+rVV10": -1.67, "HSE06-D3(BJ)": -1.41, "rev-vdW-DF2": -1.71, "RPBE": -1.52}, {"member": "bare bixbyite In₂O₃(111); In and O", "note": "Its own record lists a doubt. Its path ends as *InF₂–F + H (on 1 O), where F125 is shared with In99 and In106. It's to the lowest product found, which is at another bond or site than the path. The path's own is -0.27 eV in r²SCAN+rVV10. The lowest product also has In99–F123 formed, and O83–In103 parted, which its energy includes. In the lowest product H126 lies 1.9 Å under In103, where it may not get directly from the gas.", "r²SCAN+rVV10": -0.78, "HSE06-D3(BJ)": -0.66, "rev-vdW-DF2": -0.48, "RPBE": -0.1}, {"member": "bare bixbyite Y₂O₃(111); Y and O", "note": "Its own record lists a doubt. Its path starts after some of the surface's atoms have changed their bonds, whose barrier wasn't calculated. It's to the lowest product found, which is at another bond or site than the path. The lowest product also has Y99–F123 and Y106–F123 formed, which its energy includes. In the lowest product H126 lies 2.0 Å under Y103, where it may not get directly from the gas.", "r²SCAN+rVV10": -1.26, "HSE06-D3(BJ)": -1.08, "rev-vdW-DF2": -1.06, "RPBE": -0.65}, {"member": "bare hexagonal La₂O₃(0001); La and O", "note": "Its own record lists a doubt. It's to the lowest product found, which is at another bond or site than the path. The lowest product also has La73–O84 parted, which its energy includes.", "r²SCAN+rVV10": -1.71, "HSE06-D3(BJ)": -1.6, "rev-vdW-DF2": -1.48, "RPBE": -1.12}, {"member": "bare monoclinic ZrO₂(001); Zr and O", "note": "Its own record lists a doubt. It's to the lowest product found. The lowest product also has Zr84–F97 formed, which its energy includes.", "r²SCAN+rVV10": -1.66, "HSE06-D3(BJ)": -1.42, "rev-vdW-DF2": -1.4, "RPBE": -0.8}, {"member": "bare rutile GeO₂(110); Ge and O", "note": "Other bonds changed too, so its value isn't this step's. In the surface after the step H150 lies 2.4 Å under Ge115, where it may not get directly from the gas."}, {"member": "bare rutile SnO₂(110); Sn and O", "note": "Its own record lists a doubt. In the surface after the step F149 lies 1.8 Å under Sn115, where it may not get directly from the gas. In the surface after the step H150 lies 2.6 Å under Sn115, where it may not get directly from the gas. It ends as *SnF₂–F + H (on 1 O).", "r²SCAN+rVV10": 0.41, "HSE06-D3(BJ)": 0.73, "rev-vdW-DF2": 0.33, "RPBE": 0.62}, {"member": "bare α-Al₂O₃(1-102); Al and O", "note": "Its own record lists a doubt. Its path ends as *AlF₂–F + H (on 1 O), where F155 is shared with Al140. It's to the lowest product found, which is at another bond or site than the path. The path's own is -2.14 eV in r²SCAN+rVV10.", "r²SCAN+rVV10": -2.35, "HSE06-D3(BJ)": -2.12, "rev-vdW-DF2": -2.05, "RPBE": -1.34}], "agreement": {"margin": 0.03, "all methods but RPBE": {"on_each_member's_sign": {"agree": 7, "disagree": 0}, "on_each_pair's_order": {"agree": 19, "disagree": 1, "too_close_to_tell": 1}}, "all methods": {"on_each_member's_sign": {"agree": 7, "disagree": 0}, "on_each_pair's_order": {"agree": 18, "disagree": 2, "too_close_to_tell": 1}}, "HSE06-D3(BJ) against r²SCAN+rVV10": {"on_each_member's_sign": {"agree": 7, "disagree": 0}, "on_each_pair's_order": {"agree": 20, "disagree": 0, "too_close_to_tell": 1}, "mean_difference": 0.209, "mean_absolute_difference_as_percent_of_the_mean_size": 14.8, "mean_absolute_difference_in_changes_between_members_as_percent_of_their_mean_size": 9.2}, "rev-vdW-DF2 against r²SCAN+rVV10": {"on_each_member's_sign": {"agree": 7, "disagree": 0}, "on_each_pair's_order": {"agree": 19, "disagree": 1, "too_close_to_tell": 1}, "mean_difference": 0.167, "mean_absolute_difference_as_percent_of_the_mean_size": 14.3, "mean_absolute_difference_in_changes_between_members_as_percent_of_their_mean_size": 17.8}, "RPBE against r²SCAN+rVV10": {"on_each_member's_sign": {"agree": 7, "disagree": 0}, "on_each_pair's_order": {"agree": 18, "disagree": 2, "too_close_to_tell": 1}, "mean_difference": 0.587, "mean_absolute_difference_as_percent_of_the_mean_size": 41.8, "mean_absolute_difference_in_changes_between_members_as_percent_of_their_mean_size": 37.6}}}, {"quantity": "the adsorption energy, in eV", "methods_and_checks": ["Plane-wave PAW DFT on slabs in VASP 6.6.1, with no zero-point terms. A learned potential proposed the structures, r²SCAN+rVV10 converged them, and any other method is a single point on those. This sort of step hasn't been checked against measurements. Where 17 saddles from the same search were set against experiments, mostly for small molecules on silicon and metals, r²SCAN+rVV10's energy from the gas was off by 0.38 eV on average (70% of their mean size), and too low in 16. These checks, and any counts of repeated searches, are from calculations in our DFT code, another code. The quickest 26 of 28 steps that were searched afresh in both codes had the same sort of outcome, though in one a search found only a part of the path. Their r²SCAN+rVV10 barriers and other energies differed by a mean 0.018 eV (under 2%), and by at most 0.05 eV but for two reaction energies (0.13 and 0.28 eV), whose searches probably found different products. The other 2 weren't compared. RPBE has no dispersion term, so can put a state that dispersion binds, as it does a large adsorbed molecule, far too high. The methods' agreement is therefore also counted without it."], "members": [{"member": "bare bixbyite In₂O₃(111); In and O", "note": "Its own record lists a doubt. In its path's product the new halogen lies nearer to a second cation, In99.", "r²SCAN+rVV10": -1.24, "HSE06-D3(BJ)": -1.21, "rev-vdW-DF2": -1.04, "RPBE": -0.65}, {"member": "bare bixbyite Y₂O₃(111); Y and O", "note": "Its own record lists a doubt. Its path starts with one bond already parted, for which no saddle was located. Its path starts after some of the surface's atoms have changed their bonds, whose barrier wasn't calculated. In its path's product the new halogen lies nearer to a second cation, Y56.", "r²SCAN+rVV10": -1.1, "HSE06-D3(BJ)": -1.09, "rev-vdW-DF2": -1.0, "RPBE": -0.67}, {"member": "bare hexagonal La₂O₃(0001); La and O", "note": "Its own record lists a doubt. In its path's product the new halogen lies nearer to a second cation, La74.", "r²SCAN+rVV10": -1.08, "HSE06-D3(BJ)": -0.96, "rev-vdW-DF2": -0.96, "RPBE": -0.57}, {"member": "bare α-Al₂O₃(1-102); Al and O", "note": "Its own record lists a doubt. Its path starts with one bond already parted, for which no saddle was located. In its path's product the new halogen lies nearer to a second cation, Al140.", "r²SCAN+rVV10": -0.95, "HSE06-D3(BJ)": -0.83, "rev-vdW-DF2": -0.86, "RPBE": -0.41}], "agreement": {"margin": 0.03, "all methods but RPBE": {"on_each_member's_sign": {"agree": 4, "disagree": 0}, "on_each_pair's_order": {"agree": 5, "disagree": 0, "too_close_to_tell": 1}}, "all methods": {"on_each_member's_sign": {"agree": 4, "disagree": 0}, "on_each_pair's_order": {"agree": 4, "disagree": 0, "too_close_to_tell": 2}}, "HSE06-D3(BJ) against r²SCAN+rVV10": {"on_each_member's_sign": {"agree": 4, "disagree": 0}, "on_each_pair's_order": {"agree": 5, "disagree": 0, "too_close_to_tell": 1}, "mean_difference": 0.07, "mean_absolute_difference_as_percent_of_the_mean_size": 6.4, "mean_absolute_difference_in_changes_between_members_as_percent_of_their_mean_size": 47.2}, "rev-vdW-DF2 against r²SCAN+rVV10": {"on_each_member's_sign": {"agree": 4, "disagree": 0}, "on_each_pair's_order": {"agree": 5, "disagree": 0, "too_close_to_tell": 1}, "mean_difference": 0.128, "mean_absolute_difference_as_percent_of_the_mean_size": 11.7, "mean_absolute_difference_in_changes_between_members_as_percent_of_their_mean_size": 39.3}, "RPBE against r²SCAN+rVV10": {"on_each_member's_sign": {"agree": 4, "disagree": 0}, "on_each_pair's_order": {"agree": 4, "disagree": 0, "too_close_to_tell": 2}, "mean_difference": 0.518, "mean_absolute_difference_as_percent_of_the_mean_size": 47.4, "mean_absolute_difference_in_changes_between_members_as_percent_of_their_mean_size": 57.3}}}]}